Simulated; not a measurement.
{"formula": "K2Sr(SO4)2", "space_group": "R-3m", "property": "spin–orbit splittings at the band edges", "method": {"name": "r²SCAN with spin–orbit coupling", "program": "dft", "known_error": "In our tests on 11 semiconductors with no atom heavier than tellurium, r²SCAN's split-off energies were typically 5% under the measured ones (in Carrier and Wei, arXiv:cond-mat/0403409), while its gaps are usually too narrow, and its spin splittings have had only one test against measurement (Sakano et al., arXiv:1205.3005)."}, "notes": ["The bands, and so the gap, were made self-consistent with spin–orbit coupling, with no atom moved.", "The crystal has an inversion, which with time reversal keeps every level twofold, so no band's spins are split.", "The remaining notes are on the crystal's structure and ground state.", "The gap in r²SCAN is typically 20 to 30% too narrow, by our tests."], "values": {"r²SCAN_gap_without_the_coupling_eV": 6.83, "r²SCAN_gap_with_the_coupling_eV": 6.83, "valence_top_at": "Γ", "conduction_bottom_at": "Γ", "valence_spin_splitting_meV": 0, "valence_spin_splitting_coefficient_α_eV_Å": 0, "conduction_spin_splitting_meV": 0, "conduction_spin_splitting_coefficient_α_eV_Å": 0}, "structure": {"cell": {"a": 5.453, "c": 20.852}, "sites": [["K", "6c", 0, 0, 0.2012], ["Sr", "3a", 0, 0, 0], ["S", "6c", 0, 0, 0.4018], ["O", "6c", 0, 0, 0.3309], ["O", "18h", 0.1483, 0.8517, 0.5744]], "relaxed_in": "r²SCAN", "starting_structure": "a calculated one, made by putting other elements into a structure from the Materials Project or the Crystallography Open Database and relaxing it with the learned potential PET-OMat"}, "ground_state": {"method": "r²SCAN", "program": "dft", "energy_above_hull_meV_per_atom": 0, "magnetic_order": "none"}, "notes_on_the_results": {"notes": ["Without the coupling, neither edge is a threefold level that lies clear of the other bands, so no split-off energy is given."]}, "run_times": {"this_property": ["r²SCAN+SOC single point with band energies (13 atoms, 108 k-points, with a search for the band edges over many further k-points): 10 s on 16 vCPUs (AMD EPYC)."]}}